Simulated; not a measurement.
{"formula": "Sr2PdSnO6", "space_group": "P2_1/c", "property": "electric field gradients and quadrupole couplings", "method": {"name": "r²SCAN", "program": "dft", "known_error": "In our tests on 74 crystals, 83 quadrupole couplings of various elements lay typically 10% from the measured ones, and within 25% four times in five, though small ones can be far off."}, "notes": ["The gradients are for atoms at rest. Vzz is the tensor's principal value of largest size. A coupling is the size of eQVzz/h, for the isotope's tabulated quadrupole moment Q (Stone, IAEA, INDC(NDS)-0833, 2021). A site's number counts its element's sites in the structure's order.", "Spin–orbit coupling is left out, which can move the gradients at and beside Sn. In our tests it moved some heavy elements' by next to nothing, and Bi's in Bi₂Se₃ by over half.", "The remaining notes are on the crystal's structure and ground state.", "The gap of an oxide of Zn, Cd, In or tetravalent Sn in r²SCAN is often half the real one."], "caution": "Some of these results are doubtful; see the notes after them.", "values": {"sites": {"Sr": {"Vzz_1e21_V_per_m2": -4.84, "asymmetry": 0.57, "isotope": "87Sr", "quadrupole_coupling_size_MHz": 35.7, "highest_NQR_line_MHz": 5.79}, "Pd": {"Vzz_1e21_V_per_m2": null}, "Sn": {"Vzz_1e21_V_per_m2": 0.61, "asymmetry": 0.8}, "O1": {"Vzz_1e21_V_per_m2": 14.9, "asymmetry": 0.12, "Vzz_axis": "towards a neighbouring Pd", "isotope": "17O", "quadrupole_coupling_size_MHz": 9.25, "highest_NQR_line_MHz": 2.77}, "O2": {"Vzz_1e21_V_per_m2": 14.9, "asymmetry": 0.12, "Vzz_axis": "towards a neighbouring Pd", "isotope": "17O", "quadrupole_coupling_size_MHz": 9.25, "highest_NQR_line_MHz": 2.77}, "O3": {"Vzz_1e21_V_per_m2": 14.9, "asymmetry": 0.15, "Vzz_axis": "towards a neighbouring Pd", "isotope": "17O", "quadrupole_coupling_size_MHz": 9.23, "highest_NQR_line_MHz": 2.76}}}, "structure": {"cell": {"a": 5.669, "b": 5.641, "c": 9.771, "beta": 125.28}, "sites": [["Sr", "4e", 0.2433, 0.0301, 0.7491], ["Pd", "2a", 0, 0, 0], ["Sn", "2d", 0.5, 0, 0.5], ["O", "4e", 0.1774, 0.2188, 0.4631], ["O", "4e", 0.2432, 0.715, 0.4626], ["O", "4e", 0.318, 0.0104, 0.2476]], "relaxed_in": "r²SCAN", "starting_structure": "a calculated one from the Alexandria database"}, "ground_state": {"method": "r²SCAN", "program": "dft", "energy_above_hull_meV_per_atom": 31, "magnetic_order": "none"}, "notes_on_the_results": {"notes": ["In 10²¹ V/m², Vzz comes out as −0.62 (asymmetry 0.15) at Pd. That isn't given as a value, since it's what is left of large parts that cancel, on which our codes have disagreed.", "By Löwdin's projections, O1's p orbital along the axis of Vzz holds 1.43 electrons, and the two across it 1.78 each on average; O2's p orbital along the axis of Vzz holds 1.43 electrons, and the two across it 1.78 each on average; O3's p orbital along the axis of Vzz holds 1.43 electrons, and the two across it 1.78 each on average. These counts move charge from anions to cations, so they compare only between sites with like neighbours, and to about 0.03 electron. In our tests such counts followed large changes of a gradient, but not always those of about 10%.", "Where the asymmetry is near 1, Vzz's sign and axis say little."]}, "run_times": {"this_property": ["r²SCAN single point with electric field gradients (20 atoms, 150 k-points): 11 s on 16 vCPUs (AMD EPYC).", "r²SCAN single point (20 atoms, 150 k-points): 17 s on 16 vCPUs (AMD EPYC).", "Together these used 7.5 vCPU-minutes."]}}